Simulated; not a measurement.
{"formula": "RhPt6Ga", "space_group": "Fmmm", "property": "Bader charges", "method": {"name": "r²SCAN, with Bader's analysis of the density", "program": "our DFT code", "known_error": "In our tests on over 100 crystals, our DFT code's and VASP's mean charges of an element differed by 0.01 e in the median, and by about 0.3 e at most, in perchlorates, where our DFT code's match a calculation with all the electrons."}, "notes": ["Sites are numbered by element in the order of the structure's list, and are given only where an element's atoms differ by 0.05 e or more.", "A Bader charge is not an oxidation state: in a salt it's usually smaller, and in an alloy it also counts how the atoms share the space.", "Our own script averages the atoms' charges, and gives any maximum of the density on a bond between two like atoms of a non-metal or metalloid to those atoms.", "Electrons between the atoms, as in an electride, count as an atom's unless the density has a maximum there.", "The values leave out spin–orbit coupling."], "caution": "The crystal's structure or ground state is in some doubt; see the notes after the results.", "structure": {"cell": {"a": 5.489, "b": 7.788, "c": 11.194}, "sites": [["Rh", "4a", 0, 0, 0], ["Pt", "8i", 0, 0, 0.2474], ["Pt", "16j", 0.25, 0.25, 0.1219], ["Ga", "4b", 0, 0, 0.5]], "relaxed_in": "r²SCAN", "starting_structure": "a calculated one from the Alexandria database"}, "values": {"mean_charges_e": {"Rh": 0.14, "Pt": -0.18, "Ga": 0.96}, "charges_of_unlike_sites_e": {"Pt1": -0.11, "Pt2": -0.22}, "mean_basin_volumes_Å3": {"Rh": 13.8, "Pt": 15.9, "Ga": 10.4}}, "ground_state": {"method": "r²SCAN", "program": "our DFT code", "energy_above_hull_meV_per_atom": 45, "magnetic_order": "ferromagnetic", "kind_of_order_is_decided_in_this_method": false}, "notes_on_the_results": {"notes": ["The remaining notes are on the crystal's structure and ground state.", "The magnetic order is undecided, since the lowest states are too close to rank with confidence. DFT often gives a metal weak moments that the real one lacks, so this one's may not be real.", "The moments vanish in a run with spin–orbit coupling, so the magnetic order that is given may exist only without it."]}, "run_times": {"this_property": ["Our DFT code, r²SCAN single point with Bader charges (8 atoms, 972 k-points, spin-polarised): 57 s on 16 vCPUs (AMD EPYC)."]}}